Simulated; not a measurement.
{"title": "SiCl₂(g) + CH₃* → CH₂(SiHCl₂)*, at a surface C atom on otherwise H-covered 4H-SiC(000-1)", "sort": "insertion in a surface bond", "process": "epitaxy on 4H-SiC from the vapour, or its doping, pretreatment or contamination", "equation": "SiCl₂(g) + CH₃* → CH₂(SiHCl₂)*", "surface": "H-covered 4H-SiC(000-1): the face that ends in C. Each dangling bond bears H, except at the reacting site. The site is two neighbouring top atoms (C and C), of which the first bears CH₃ and the second H. The step takes place at the first of those two atoms. In the equation, * marks a group on the surface.", "molecules": ["dichlorosilylene"], "series": [{"series": "insertion in a surface bond, as the reaction changes (crystal: 4H-SiC; face: (000-1); cover of the other sites: H; other atom's group: H; at a surface C atom)", "what_changes": "the reaction", "here": "SiCl₂(g) + CH₃* → CH₂(SiHCl₂)*"}, {"series": "insertion in a surface bond, as the face changes (reaction: SiCl₂(g) + CH₃* → CH₂(SiHCl₂)*; crystal: 4H-SiC; cover of the other sites: H; other atom's group: H)", "what_changes": "the face", "here": "(000-1), at a surface C atom"}], "method": {"slab": "The slab has 8 atomic layers, and was built at the bulk's r²SCAN+rVV10 lattice constants. Its lowest two layers are held, as is the underside's ending of H. The top's reconstruction and cover were chosen, and weren't tested against others. For this record DFT relaxed all but the 36 held atoms of the slab's 123 (Si₄₈C₄₉H₂₆), in a periodic cell of 10.65 by 10.65 Å at 120° (0.98 nm²) that is 27.5 Å high.", "dft": "Plane-wave PAW DFT in our DFT code, with a cutoff of 510 eV (around which the plane waves fade out), a 2×2 mesh of k-points shifted from Γ by 0.5 and 0.5 of a step, Gaussian smearing of 0.02 eV and a dipole correction. Each gas is one molecule in a box, at the same cutoff. Structures were converged on r²SCAN+rVV10's own forces, to 0.03 eV/Å unless a doubt says otherwise, by our optimiser, in which a learned potential only chooses the next point. Each energy is then a single point with a search for lower electronic states, magnetic ones included. The values in HSE06-D3(BJ), rev-vdW-DF2, RPBE and ωB97M-V are such single points on r²SCAN+rVV10's structures, and not those methods' own minima or saddles. RPBE has no dispersion term, so can put a state that dispersion binds, as it does a large adsorbed molecule, far too high.", "search": "Paths were searched with the potential PET-MAD (PET-MAD-S 1.6, learned from r²SCAN without spin), with D3(BJ) added. From 3 choices of reacting atoms it relaxed 112 poses with the bonds half made, tried to climb from 17 of them to saddles, and drove the bonds from 10 other starts, and found 5 paths, repeats included. 2 of the lowest paths were then tried in DFT. The record gives one that runs downhill from the gas if there is one, and otherwise the lowest, preferring those without side reactions. Each saddle has a negative curvature in DFT, and was followed down on both sides. A lower path, or another reaction altogether, may exist. Any barrier between the gas and the path's start wasn't searched for in DFT.", "clusters": "A value “on a cluster” is the slab's in ωB97M-V, plus the named method's less ωB97M-V's on C2H6Cl2Si, which is cut from each structure around the reacting atoms, with H on its 3 cut bonds. A gas is its own cluster. Those runs are our DFT code's, all-electron and scalar-relativistic, with the functionals in x2c-TZVPPall with added diffuse functions, and with no counterpoise correction. CCSD(T) is on restricted Hartree–Fock orbitals, with a frozen core and frozen natural orbitals, in x2c-TZVPPall, and MP2 adds the step to x2c-QZVPPall with diffuse functions, without extrapolating. Whatever the cluster leaves out, such as most of a molecule's binding by dispersion, stays the hybrid's. As a test of the cut, the change from r²SCAN+rVV10 to ωB97M-V in the barrier differs by 0.01 eV between cluster and slab, or 1% of that value.", "zero_point_terms": "They are harmonic, from the vibrations of 8 atoms at and around the reacting bonds, with all the others held. Each is for r²SCAN+rVV10's own states, and needn't suit a method whose value is between others.", "warnings": "The optimiser's points go through the program's interface for dynamics, which can warn of a trajectory's energy whenever the search jumps to an unrelated structure. A real change of electronic state at a given structure shows against its single point, and is then listed as a doubt."}, "known_errors": ["This sort of step hasn't been checked against measurements. Where 17 of our saddles' energies from the gas were set against experiments, mostly for small molecules on silicon and metals, r²SCAN+rVV10 was off by 0.38 eV on average (70% of their mean size), and too low in 16. On the same structures the error was 0.30 eV (55%) in rev-vdW-DF2, 0.28 eV (51%) in RPBE.", "In 94 random steps of this kind, a second search with two to four times the tries found a path more than 0.1 eV lower, or one with no barrier, in 6, where barriers averaged 1.0 eV. Six slower ones hadn't ended, and neither search can find a mechanism that wasn't among its routes.", "On our structures, mostly of non-metals, VASP's single points repeated 133 of r²SCAN+rVV10's barriers to 0.008 eV on average (1% of their mean size), and 159 reaction energies to 0.012 eV (1%). A finer k-mesh moved such values by under 0.01 eV on average (under 1%), and by 0.17 eV at most.", "Energies are electronic ones, extrapolated to no smearing, with no zero-point, thermal or entropy terms and no spin–orbit coupling. They hold for this slab and coverage, and the slab's size wasn't varied for this case."], "reacting_bonds": {"site_and_mechanism": "the Si atom enters the C–H bond", "bonds_to_form": ["Si124–C120", "Si124–H122"], "bonds_to_break": ["C120–H122"]}, "outcome": "One saddle was found on the path.", "values": [{"quantity": "barrier", "definition": "The energy of the saddle less that of the path's start.", "eV": {"r²SCAN+rVV10": 1.76, "CCSD(T) on a cluster": 1.97, "HSE06-D3(BJ)": 1.91, "rev-vdW-DF2": 1.83, "RPBE": 1.98, "ωB97M-V": 2.2}, "agreement": "The slab's 4 methods with dispersion span 0.44 eV, or 25% of r²SCAN+rVV10's value.", "zero_point_term_to_add_eV": {"r²SCAN+rVV10": -0.09}}, {"quantity": "saddle's energy from the gas", "definition": "The energy of the saddle less that of the reactants apart. It's negative where the saddle lies below the gas's level.", "eV": {"r²SCAN+rVV10": 1.4, "CCSD(T) on a cluster": 1.69, "HSE06-D3(BJ)": 1.45, "rev-vdW-DF2": 1.51, "RPBE": 2.11, "ωB97M-V": 1.9}, "agreement": "The slab's 4 methods with dispersion agree on the sign, and span 0.50 eV, or 36% of r²SCAN+rVV10's value. RPBE, without dispersion, has the same sign as r²SCAN+rVV10.", "zero_point_term_to_add_eV": {"r²SCAN+rVV10": -0.09}}, {"quantity": "reverse barrier", "definition": "The energy of the saddle less that of the path's end.", "eV": {"r²SCAN+rVV10": 3.04, "CCSD(T) on a cluster": 3.25, "HSE06-D3(BJ)": 3.18, "rev-vdW-DF2": 2.82, "RPBE": 2.83, "ωB97M-V": 3.38}, "agreement": "The slab's 4 methods with dispersion span 0.56 eV, or 18% of r²SCAN+rVV10's value.", "zero_point_term_to_add_eV": {"r²SCAN+rVV10": -0.08}}, {"quantity": "largest rise", "definition": "Each method's own largest rise from one state to a later one, between the reactants and the products, among the states that it calculated. In r²SCAN+rVV10 it's from the path's start to the saddle.", "eV": {"r²SCAN+rVV10": 1.76, "CCSD(T) on a cluster": 1.97, "HSE06-D3(BJ)": 1.91, "rev-vdW-DF2": 1.83, "RPBE": 2.11, "ωB97M-V": 2.2}, "agreement": "The slab's 4 methods with dispersion span 0.44 eV, or 25% of r²SCAN+rVV10's value.", "zero_point_term_to_add_eV": {"r²SCAN+rVV10": -0.09}}, {"quantity": "adsorption energy", "definition": "The energy of the path's start less that of the reactants apart. It's negative where the gas binds, before it reacts. Only places near the reacting sites were searched.", "eV": {"r²SCAN+rVV10": -0.36, "CCSD(T) on a cluster": -0.28, "HSE06-D3(BJ)": -0.47, "rev-vdW-DF2": -0.32, "RPBE": 0.12, "ωB97M-V": -0.31}, "agreement": "The slab's 4 methods with dispersion agree on the sign, and span 0.16 eV, or 44% of r²SCAN+rVV10's value. RPBE, without dispersion, has the opposite sign to r²SCAN+rVV10.", "zero_point_term_to_add_eV": {"r²SCAN+rVV10": 0.0}}, {"quantity": "reaction energy", "definition": "The energy of the path's end less that of the reactants apart. It's negative where the step releases energy. The product is the minimum in which this path ends, and may not be the lowest.", "eV": {"r²SCAN+rVV10": -1.64, "CCSD(T) on a cluster": -1.56, "HSE06-D3(BJ)": -1.73, "rev-vdW-DF2": -1.31, "RPBE": -0.73, "ωB97M-V": -1.49}, "agreement": "The slab's 4 methods with dispersion agree on the sign, and span 0.42 eV, or 26% of r²SCAN+rVV10's value. RPBE, without dispersion, has the same sign as r²SCAN+rVV10.", "zero_point_term_to_add_eV": {"r²SCAN+rVV10": -0.01}}], "rate_constants": {"about": "log₁₀ of rates in s⁻¹ over one saddle at one site, by harmonic transition-state theory. Each takes its method's energies, and r²SCAN+rVV10's quantum vibrations of the atoms that the zero-point terms cover, with those under 50 cm⁻¹ raised to that. The spread is that of the methods with dispersion. It isn't the whole error, since tunnelling, other paths, anharmonic motion and the other atoms' entropy are left out. None is given where a barrier is too low for the theory, or from a molecule that the method binds by under 3kT. They haven't been checked against measurements, and aren't rates of growth or etching.", "tables": [{"of": "From the gas over the saddle. It's for a free site and an ideal gas at 1 Torr, and holds while adsorbed molecules mostly desorb again. None is given where they would mostly fill the site.", "rates": [{"celsius": 1100, "log10_per_second": {"r²SCAN+rVV10": -3.2, "CCSD(T) on a cluster": -4.3, "HSE06-D3(BJ)": -3.4, "rev-vdW-DF2": -3.6, "RPBE": -5.8, "ωB97M-V": -5.1}, "spread_in_decades": 1.9}, {"celsius": 1350, "log10_per_second": {"r²SCAN+rVV10": -2.3, "CCSD(T) on a cluster": -3.2, "HSE06-D3(BJ)": -2.5, "rev-vdW-DF2": -2.7, "RPBE": -4.5, "ωB97M-V": -3.9}, "spread_in_decades": 1.6}, {"celsius": 1600, "log10_per_second": {"r²SCAN+rVV10": -1.6, "CCSD(T) on a cluster": -2.4, "HSE06-D3(BJ)": -1.8, "rev-vdW-DF2": -1.9, "RPBE": -3.5, "ωB97M-V": -3.0}, "spread_in_decades": 1.4}]}, {"of": "From the path's start over the saddle. The molecule can desorb instead, so this doesn't rank gases by how readily they react.", "rates": [{"celsius": 1100, "log10_per_second": {"r²SCAN+rVV10": 6.1, "CCSD(T) on a cluster": null, "HSE06-D3(BJ)": 5.5, "rev-vdW-DF2": null, "RPBE": null, "ωB97M-V": null}}, {"celsius": 1350, "log10_per_second": {"r²SCAN+rVV10": null, "CCSD(T) on a cluster": null, "HSE06-D3(BJ)": 6.6, "rev-vdW-DF2": null, "RPBE": null, "ωB97M-V": null}}]}, {"of": "Backwards from the path's end over the saddle.", "rates": [{"celsius": 1100, "log10_per_second": {"r²SCAN+rVV10": 2.7, "CCSD(T) on a cluster": 2.0, "HSE06-D3(BJ)": 2.2, "rev-vdW-DF2": 3.5, "RPBE": 3.5, "ωB97M-V": 1.5}, "spread_in_decades": 2.0}, {"celsius": 1350, "log10_per_second": {"r²SCAN+rVV10": 4.4, "CCSD(T) on a cluster": 3.8, "HSE06-D3(BJ)": 4.0, "rev-vdW-DF2": 5.1, "RPBE": 5.1, "ωB97M-V": 3.4}, "spread_in_decades": 1.7}, {"celsius": 1600, "log10_per_second": {"r²SCAN+rVV10": 5.7, "CCSD(T) on a cluster": 5.2, "HSE06-D3(BJ)": 5.3, "rev-vdW-DF2": 6.3, "RPBE": 6.3, "ωB97M-V": 4.8}, "spread_in_decades": 1.5}]}]}, "states": {"about": "All of these are r²SCAN+rVV10's, unless a key names another method. An atom's number is its place in the cell, and a bonded neighbour is any atom within about 1.3 times the sum of the covalent radii, which at a saddle can be a mere contact. Energies count from the surface before the step, with any arriving gas far away. An imaginary wavenumber is from DFT's curvature along a direction that the optimiser's model gave, so its size is a lower limit. Stiff vibrations are the harmonic ones above 1300 cm⁻¹, of the atoms around the reacting bonds alone. A slab's gap and edges are those of the whole thin slab at its k-points, surface states and underside included, so they aren't the material's own. Those points omit Γ, so they can overstate even the slab's gap, and serve only to compare states. Where a molecule has no bound empty level, its LUMO is a state of its box. The dipole is the whole cell's, and is positive where its positive end is on top.", "in_order": [{"state": "the surface before the step", "is": "a minimum", "lengths_Å": {"C120–H122": 1.1}, "stiff_vibrations_per_cm": [1387, 1492, 1494, 2984, 3041, 3044], "bonded_neighbours_Å": {"C120": "H121 1.10, H123 1.10, H122 1.10, C6 1.55", "H122": "C120 1.10"}, "bader_charges_e": {"C120": 0.03, "H122": -0.02}, "gap_eV": {"r²SCAN+rVV10": 3.22, "HSE06-D3(BJ)": 3.8}, "band_edges_from_the_vacuum_eV": {"r²SCAN+rVV10": {"highest_filled": -4.22, "lowest_empty": -1.0}, "HSE06-D3(BJ)": {"highest_filled": -4.6, "lowest_empty": -0.8}}, "dipole_e_Å": 1.09}, {"state": "the arriving gas", "is": "a molecule of SiCl₂", "bonded_neighbours_Å": {"Si124": "Cl125 2.08, Cl126 2.08"}, "bader_charges_e": {"Si124": 1.51}, "homo_lumo_gap_eV": {"r²SCAN+rVV10": 3.3, "HSE06-D3(BJ)": 4.12}}, {"state": "the path's start", "is": "a minimum", "energy_eV": -0.36, "lengths_Å": {"Si124–C120": 3.14, "Si124–H122": 2.19, "C120–H122": 1.12}, "stiff_vibrations_per_cm": [1337, 1434, 1464, 2675, 3013, 3058], "bonded_neighbours_Å": {"C120": "H121 1.09, H123 1.09, H122 1.12, C6 1.53", "H122": "C120 1.12", "Si124": "Cl125 2.09, Cl126 2.10"}, "bader_charges_e": {"C120": 0.02, "H122": -0.07, "Si124": 1.48, "sum over the atoms from the gas": -0.05}, "gap_eV": {"r²SCAN+rVV10": 1.46, "HSE06-D3(BJ)": 2.11}, "dipole_e_Å": 0.77}, {"state": "the saddle", "is": "a saddle", "energy_eV": 1.4, "lengths_Å": {"Si124–C120": 2.3, "Si124–H122": 1.48, "C120–H122": 1.81}, "angles_deg": {"H122–C120–Si124": 40, "C120–H122–Si124": 88}, "imaginary_wavenumber_per_cm": 1107, "stiff_vibrations_per_cm": [1427, 2266, 2991, 3085], "bonded_neighbours_Å": {"C120": "H123 1.09, H121 1.10, C6 1.52, Si124 2.30", "H122": "Si124 1.48", "Si124": "H122 1.48, Cl125 2.05, Cl126 2.06, C120 2.30"}, "bader_charges_e": {"C120": -0.27, "H122": -0.46, "Si124": 2.12, "sum over the atoms from the gas": 0.57}, "gap_eV": {"r²SCAN+rVV10": 2.1, "HSE06-D3(BJ)": 2.73}, "dipole_e_Å": 0.68}, {"state": "the path's end", "is": "a minimum", "energy_eV": -1.64, "lengths_Å": {"Si124–C120": 1.87, "Si124–H122": 1.47, "C120–H122": 2.9}, "stiff_vibrations_per_cm": [1422, 2262, 2951, 3002], "bonded_neighbours_Å": {"C120": "H123 1.10, H121 1.10, C6 1.56, Si124 1.87", "H122": "Si124 1.47", "Si124": "H122 1.47, C120 1.87, Cl125 2.06, Cl126 2.06"}, "bader_charges_e": {"C120": -0.76, "H122": -0.69, "Si124": 2.9, "sum over the atoms from the gas": 1.32}, "gap_eV": {"r²SCAN+rVV10": 3.22, "HSE06-D3(BJ)": 3.8}, "dipole_e_Å": 0.69}]}, "structures": {"about": "Positions in Å of the reacting groups and the atoms that hold them, with the vacuum along +z. The slab is periodic in its plane, so two bonded atoms may be printed a cell apart. The minima and saddles are r²SCAN+rVV10's.", "the path's start": "C6 3.55 3.07 15.69; C120 3.55 3.09 17.22; H121 3.05 3.97 17.65; H122 3.00 2.20 17.62; H123 4.55 3.02 17.66; Si124 1.92 1.53 19.40; Cl125 3.24 2.50 20.69; Cl126 0.36 2.94 19.28", "the saddle": "C6 3.54 3.07 15.71; C120 3.63 3.17 17.22; H121 3.19 4.08 17.64; H122 3.00 1.51 17.60; H123 4.65 3.03 17.61; Si124 2.59 2.02 18.92; Cl125 4.01 2.67 20.25; Cl126 0.92 3.23 19.08", "the path's end": "C6 3.55 3.07 15.72; C120 3.67 3.17 17.27; H121 3.47 4.20 17.61; H122 2.43 0.77 18.33; H123 4.72 3.00 17.56; Si124 2.74 2.20 18.56; Cl125 3.92 2.26 20.25; Cl126 0.95 3.10 19.05"}, "run_times": ["relaxations with the learned potential PET-MAD and D3(BJ) (123 atoms): 24 s on 8 vCPUs (Intel Xeon).", "search for the step's paths with the learned potential PET-MAD and D3(BJ) (126 atoms): 3,349 s on 16 vCPUs (AMD EPYC).", "r²SCAN+rVV10 relaxation in our DFT code, with the learned potential PET-MAD choosing the steps, 4 runs (123 to 126 atoms): 39 to 160 s each on 16 vCPUs (AMD EPYC, Intel Xeon, Intel Xeon 6975P-C).", "r²SCAN+rVV10 single point in our DFT code, with a search for lower electronic states, 7 runs (123 to 126 atoms): 67 to 246 s each on 16 vCPUs (AMD EPYC, Intel Xeon).", "r²SCAN+rVV10 relaxation of a molecule in our DFT code, with the learned potential PET-MAD choosing the steps (3 atoms): 15 s on 8 vCPUs (AMD EPYC).", "r²SCAN+rVV10 single point of a molecule in our DFT code, with a search for lower electronic states (3 atoms): 24 s on 8 vCPUs (AMD EPYC).", "r²SCAN+rVV10 search for saddles and their ends in our DFT code, with the learned potential PET-MAD choosing the steps (126 atoms): 887 s on 16 vCPUs (Intel Xeon).", "rev-vdW-DF2 single point of a molecule in our DFT code, with a search for lower electronic states (3 atoms): 11 s on 8 vCPUs (AMD EPYC).", "RPBE single point of a molecule in our DFT code, with a search for lower electronic states (3 atoms): 6 s on 8 vCPUs (AMD EPYC).", "HSE06-D3(BJ) single point of a molecule in our DFT code, with a search for lower electronic states (3 atoms): 16 s on 8 vCPUs (AMD EPYC).", "ωB97M-V single point of a molecule in our DFT code, with a search for lower electronic states (3 atoms): 31 s on 8 vCPUs (AMD EPYC).", "rev-vdW-DF2 single point in our DFT code, with a search for lower electronic states (123 atoms): 58 s on 16 vCPUs (AMD EPYC).", "RPBE single point in our DFT code, with a search for lower electronic states (123 atoms): 44 s on 16 vCPUs (AMD EPYC).", "HSE06-D3(BJ) single point in our DFT code, with a search for lower electronic states (123 atoms): 16 s on one H200.", "ωB97M-V single point in our DFT code, with a search for lower electronic states (123 atoms): 40 s on one H200.", "rev-vdW-DF2 single points on 3 structures in our DFT code, with a search for lower electronic states (126 atoms): 277 s on 16 vCPUs (Intel Xeon).", "RPBE single points on 3 structures in our DFT code, with a search for lower electronic states (126 atoms): 395 s on 16 vCPUs (Intel Xeon).", "HSE06-D3(BJ) single points on 3 structures in our DFT code, with a search for lower electronic states (126 atoms): 1,718 s on 16 vCPUs (AMD EPYC).", "ωB97M-V single points on 3 structures in our DFT code, with a search for lower electronic states (126 atoms): 4,709 s on 16 vCPUs (AMD EPYC).", "r²SCAN+rVV10 force constants by finite differences in our DFT code, 4 runs (123 to 126 atoms): 195 to 1,044 s each on 16 vCPUs (AMD EPYC, AMD EPYC 9755, Intel Xeon).", "r²SCAN+rVV10 force constants by finite differences in our DFT code (3 atoms): 42 s on 8 vCPUs (AMD EPYC).", "single points of a molecule or a capped cluster in HSE06-D3(BJ), ωB97M-V, r²SCAN+rVV10, in a triple-zeta basis, in our DFT code, 5 runs (3 to 11 atoms): 5 to 20 s each on 8 vCPUs (AMD EPYC, Intel Xeon).", "CCSD(T) of a molecule or a capped cluster in a triple-zeta basis, with MP2 in a quadruple-zeta one, in our DFT code, 5 runs (3 to 11 atoms): 6 to 117 s each on 8 vCPUs (AMD EPYC, Intel Xeon)."]}